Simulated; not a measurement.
{"guest": "Si", "face": "Mo(321)", "about": "Si in place of Mo, from the face inwards. That bears on whether it gathers at the face of a growing film of Mo, or is buried in it. The face was cut from the crystal with a = 3.15 Å. It has narrow (110) terraces, between close-packed steps.", "method": "Plane-wave PAW DFT in VASP 6.6.1, with its usual datasets at 450 eV. rev-vdW-DF2 made the structures, from the proposals of the learned potential PET-MAD. RPBE, BEEF-vdW and r²SCAN+rVV10 are single points on those, with all lengths scaled to each one's own lattice. The face is an ideal one, in a small cell with no other defect, and energies are electronic unless they say otherwise. The slab is Mo39, 9.9 Å thick with its lowest 12 atoms held, in a cell of 0.56 nm² by 23.6 Å. Its k-mesh is 3×3 for structures and 4×5 shifted for energies, which are extrapolated from a Gaussian smearing of 0.2 eV, and have a dipole correction. The slab's runs have no spin, and each state was tested for a magnet from one start in rev-vdW-DF2. Against rev-vdW-DF2's, lengths are +0.9% in RPBE, +0.6% in BEEF-vdW, +0.0% in r²SCAN+rVV10. The guest is counted from solid Si, and the atom that it replaces from solid Mo.", "search": "One Mo atom was replaced in each of 4 of its planes. At each site, PET-MAD relaxed 32 starts up to 1.5 Å off the site, and DFT the lowest one or two that stayed within 2.4 Å of it and left the other atoms on theirs. Any structure in which whole planes of the film had slid was set aside, even if lower, since these values are for the unfaulted film. The guest may be lower between the atoms, on top of the face, or where a neighbour has filled the site, none of which is sought here, and nor is any barrier.", "known_errors": ["Our check against measurements, mostly quoted ones, had only lone atoms in pure metals, with no halogen and only two on a lattice site. It added the interstitials' zero-point energies. For the deepest H's energy against the enthalpy of solution in the bulk, in 14 cases (H), rev-vdW-DF2 was off by a mean 0.11 eV (24% of their mean size), and by 21% in the changes between them, which met our mark. The first figure is 42% in RPBE, 52% in BEEF-vdW and 23% in r²SCAN+rVV10. For the face's state against the deepest, beside the enthalpy of segregation, in 15 cases (C, S, Si and H), rev-vdW-DF2 was off by a mean 0.29 eV (23% of their mean size), and by 56% in the changes between them, which missed our mark. The first figure is 25% in RPBE, 25% in BEEF-vdW and 30% in r²SCAN+rVV10. Those on a lattice site were off by 0.70 eV (50%) and 0.75 eV (79%), against measurements that we had marked beforehand as weak.", "In random samples, the differences between a case's states and tops moved by a mean 0.01 eV (1% of their mean size) and at most 0.10 eV, in 174 cases, with two more k-points each way in rev-vdW-DF2. Lone atoms' formation energies then moved by a mean 0.01 eV (1% of their mean size) and at most 0.14 eV, in 171 cases. The Bader charges' grid wasn't tested.", "Our DFT code, a second code with its own datasets, differed on the energies between states and tops by a mean 0.02 eV (1% of their mean size) and at most 0.14 eV, in 122 cases, and in r²SCAN+rVV10 by a mean 0.02 eV (1% of their mean size) and at most 0.15 eV, in 122 cases. It didn't repeat the formation energies.", "On lattice sites, a larger slab moved those differences in rev-vdW-DF2 by a mean 0.11 eV (13% of their mean size) and at most 0.53 eV, in 18 cases, and the formation energies by a mean 0.09 eV (5% of their mean size) and at most 0.59 eV, in 20 cases.", "Between the atoms, a larger slab moved those differences in rev-vdW-DF2 by a mean 0.08 eV (4% of their mean size) and at most 0.37 eV, in 9 cases, and the formation energies by a mean 0.05 eV (4% of their mean size) and at most 0.20 eV, in 9 cases.", "With three times the starts, on the same potential, 1 of 119 states and 1 of 15 tops were new or over 0.05 eV lower."], "sites": [{"site_under_the_outermost_atoms_Å": 0.0, "the_guest_lies": "in the site", "formation_energy_eV": {"rev-vdW-DF2": -1.87, "RPBE": -1.83, "BEEF-vdW": -1.84, "r²SCAN+rVV10": -2.08, "range": "0.25 eV, 13% of their mean size", "signs": "agree"}, "energy_over_that_at_4.0_Å_eV": {"rev-vdW-DF2": -1.51, "RPBE": -1.48, "BEEF-vdW": -1.47, "r²SCAN+rVV10": -1.68, "range": "0.21 eV, 14% of their mean size", "signs": "agree"}, "in_rev-vdW-DF2": {"move_off_the_site_Å": 0.03, "height_over_the_clean_face's_outermost_atoms_Å": -0.02, "nearest_neighbours_Å": {"Mo": [2.59, 2.65, 2.68, 2.69, 2.69, 2.95, 2.98, 3.05]}, "bader_charge_e": -0.47, "largest_move_of_a_film_atom_Å": 0.09, "it_and_its_neighbours_Å": "Si 0.00 0.00 -0.02; Mo -0.87 -0.48 -2.41; Mo 0.98 2.00 -1.45; Mo 2.68 -0.02 -0.04; Mo -2.69 -0.02 -0.03; Mo 0.94 -2.42 -0.75; Mo -1.75 1.91 -1.42; Mo 1.85 -0.45 -2.31; Mo -1.79 -2.37 -0.73"}}, {"site_under_the_outermost_atoms_Å": 0.7, "the_guest_lies": "in the site", "formation_energy_eV": {"rev-vdW-DF2": -1.47, "RPBE": -1.43, "BEEF-vdW": -1.45, "r²SCAN+rVV10": -1.61, "range": "0.18 eV, 12% of their mean size", "signs": "agree"}, "energy_over_that_at_4.0_Å_eV": {"rev-vdW-DF2": -1.11, "RPBE": -1.08, "BEEF-vdW": -1.08, "r²SCAN+rVV10": -1.2, "range": "0.12 eV, 11% of their mean size", "signs": "agree"}, "in_rev-vdW-DF2": {"move_off_the_site_Å": 0.07, "height_over_the_clean_face's_outermost_atoms_Å": -0.7, "nearest_neighbours_Å": {"Mo": [2.64, 2.67, 2.68, 2.72, 2.72, 2.77, 3.01, 3.05, 3.09, 3.11]}, "bader_charge_e": -0.43, "largest_move_of_a_film_atom_Å": 0.1, "it_and_its_neighbours_Å": "Si 0.00 0.00 -0.70; Mo 0.95 -2.35 -1.44; Mo -0.92 2.42 -0.03; Mo -0.85 -0.43 -3.20; Mo -2.72 0.09 -0.77; Mo 2.72 0.04 -0.76; Mo 0.96 2.02 -2.34; Mo -1.77 -2.32 -1.43; Mo 1.80 2.37 -0.02; Mo 1.86 -0.40 -3.14; Mo -1.74 1.99 -2.34"}}, {"site_under_the_outermost_atoms_Å": 2.3, "the_guest_lies": "in the site", "formation_energy_eV": {"rev-vdW-DF2": -0.36, "RPBE": -0.35, "BEEF-vdW": -0.38, "r²SCAN+rVV10": -0.41, "range": "0.06 eV, 16% of their mean size", "signs": "agree"}, "energy_over_that_at_4.0_Å_eV": {"rev-vdW-DF2": 0.0, "RPBE": 0.0, "BEEF-vdW": -0.01, "r²SCAN+rVV10": 0.0, "range": "0.01 eV, of values near zero", "signs": "too near zero to tell"}, "in_rev-vdW-DF2": {"move_off_the_site_Å": 0.06, "height_over_the_clean_face's_outermost_atoms_Å": -2.37, "nearest_neighbours_Å": {"Mo": [2.6, 2.71, 2.71, 2.73, 2.73, 2.74, 2.74, 2.75, 2.93, 3.0, 3.08, 3.1, 3.11, 3.14]}, "bader_charge_e": -0.27, "largest_move_of_a_film_atom_Å": 0.13, "it_and_its_neighbours_Å": "Si 0.00 0.00 -2.37; Mo 0.95 0.47 0.00; Mo 0.90 1.95 -4.02; Mo -0.95 -0.51 -4.87; Mo 2.73 -0.01 -2.36; Mo 0.90 -2.45 -3.19; Mo -0.95 2.41 -1.48; Mo -1.02 -1.99 -0.79; Mo -2.75 -0.02 -2.36; Mo -1.82 0.41 -0.11; Mo 1.69 -1.92 -0.81; Mo 1.78 -0.50 -4.84; Mo 1.77 2.37 -1.45; Mo -1.82 1.93 -3.99; Mo -1.82 -2.44 -3.16"}}, {"site_under_the_outermost_atoms_Å": 4.0, "the_guest_lies": "in the site", "formation_energy_eV": {"rev-vdW-DF2": -0.36, "RPBE": -0.35, "BEEF-vdW": -0.38, "r²SCAN+rVV10": -0.4, "range": "0.05 eV, 13% of their mean size", "signs": "agree"}, "in_rev-vdW-DF2": {"move_off_the_site_Å": 0.05, "height_over_the_clean_face's_outermost_atoms_Å": -4.05, "nearest_neighbours_Å": {"Mo": [2.7, 2.72, 2.73, 2.73, 2.74, 2.74, 2.75, 2.75, 3.11, 3.11, 3.12, 3.14, 3.16, 3.16]}, "bader_charge_e": -0.41, "largest_move_of_a_film_atom_Å": 0.07, "it_and_its_neighbours_Å": "Si 0.00 0.00 -4.05; Mo 0.90 1.94 -5.70; Mo 0.90 -2.43 -4.87; Mo -0.90 2.42 -3.17; Mo 0.88 0.48 -1.51; Mo -0.94 -0.50 -6.58; Mo 2.74 0.00 -4.01; Mo -0.92 -1.96 -2.36; Mo -2.75 0.00 -4.02; Mo 1.78 -0.48 -6.55; Mo -1.83 1.91 -5.69; Mo -1.82 -2.41 -4.86; Mo 1.82 2.40 -3.18; Mo 1.81 -1.95 -2.35; Mo -1.84 0.47 -1.53"}}], "run_times": ["rev-vdW-DF2 single points on a crystal at several volumes in VASP, 2 runs (1 to 2 atoms): 353 to 395 s each on 16 vCPUs (AMD EPYC).", "RPBE single points on a crystal at several volumes in VASP, 2 runs (1 to 2 atoms): 23 to 25 s each on 16 vCPUs (AMD EPYC).", "BEEF-vdW single points on a crystal at several volumes in VASP, 2 runs (1 to 2 atoms): 395 to 420 s each on 16 vCPUs (AMD EPYC).", "r²SCAN+rVV10 single points on a crystal at several volumes in VASP, 2 runs (1 to 2 atoms): 94 to 367 s each on 16 vCPUs (AMD EPYC).", "a search with the learned potential PET-MAD, 5 runs (39 atoms): 30 to 47 s each on 16 vCPUs (AMD EPYC, Intel Xeon).", "rev-vdW-DF2 relaxation of a slab in VASP, with the learned potential PET-MAD choosing the steps, 6 runs (39 atoms): 553 to 758 s each on 16 vCPUs (AMD EPYC, Intel Xeon).", "rev-vdW-DF2 single point on a slab in VASP, with Bader's charges by critic2, 5 runs (39 atoms): 393 to 569 s each on 16 vCPUs (AMD EPYC, Intel Xeon).", "RPBE, BEEF-vdW and r²SCAN+rVV10 single points on a slab in VASP, 5 runs (39 atoms): 2,195 to 3,189 s each on 16 vCPUs (AMD EPYC, Intel Xeon).", "rev-vdW-DF2 test for spin in VASP, 5 runs (39 atoms): 1,013 to 1,602 s each on 16 vCPUs (AMD EPYC, Intel Xeon)."]}